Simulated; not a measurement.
{"material": "amorphous SiO₂/largely crystalline HfO₂ with an oxide layer of 50% Al and 50% Ca", "family": "dipole layers between amorphous silica and largely crystalline hafnia", "design": {"dopant": "Ca", "codopant": "Al", "share": 50}, "added_cations_1e14_per_cm2": {"Al": 3.63, "Ca": 3.63}, "method": "Learned potentials made this structure. NEP89 quenched the two films, and PET-MAD relaxed them, and then, with every mass set to 25 u, melted the middle of the stack at 5000 K, held it at 3200 K for 4.5 ps, cooled it to 1400 K in 9 ps and then to 100 K, and relaxed it. r²SCAN at 500 eV (PAW, Γ point, dipole correction) then relaxed it for up to 12 steps, towards 0.12 eV/Å. Atoms tagged 0 stayed where the potentials put them, and those tagged 2 moved as one body. The undoped stacks' and crystalline oxides' values were calculated beforehand in the DFT code, with the same PAW files. A threshold shift is the vacuum step of a blank, which is the same stack with a layer of HfO₂, less this stack's.", "check_against_measurements": "This method missed its check: for six elements, differences between mean shifts were 0.32 V off, where 0.25 was allowed and predicting no change gives 0.44. That supports a large change's direction, and not its size. The other quantities are unchecked. Measured with Al alone, in other stacks: +40 mV for each 10¹⁴/cm² (Suarez-Segovia et al., IEEE Electron Device Letters), and +0.12 V for 0.56 nm of its oxide (Zheng et al., IEEE Transactions on Electron Devices, 2022). No measured shift was compared for Ca.", "limits": "There is no silicon channel, gate metal or fixed charge, and the layer was put at the interface by hand. The potentials have no explicit long-range electrostatics. PET-MAD's energies favour large dipoles more than r²SCAN's do, so it probably exaggerates differences between layers. The slab's free faces can set its gap. The melt's height is fixed by an assumed volume for each oxide, which the added thickness mostly repeats.", "note": "This is one small glass. Its step scatters from glass to glass by 0.6 to 1.2 V, depending on the layer, so only the mean of many is a prediction. A state's shares are as the DFT code divides it among the atoms, and another division would give other shares.", "zero_of_the_shifts": "The blank only adds HfO₂ to HfO₂, which should shift nothing, yet its vacuum step lies 0.26 ± 0.05 V from that of the stack with no layer, for an unknown cause. So the zero of these shifts is unsure by about that much, and those from the blank were mostly more negative than the measured ones.", "threshold_shift_of_all_cells_V": {"mean": -0.407, "standard_error": 0.08, "cells": 128, "mean_from_the_stack_with_no_layer": -0.143}, "r2SCAN": {"vacuum_step_hafnia_less_silica_eV": -0.741, "slab_gap_eV": 4.31, "highest_filled_state_shares": {"Si": 0.0, "O": 0.94, "Hf": 0.06, "Ca": 0.0, "Al": 0.01}, "lowest_empty_state_shares": {"Si": 0.1, "O": 0.63, "Hf": 0.11, "Ca": 0.12, "Al": 0.04}, "threshold_shift_V": -0.885, "largest_force_left_eV_per_angstrom": 0.211, "dopants": {"Al": {"effective_coordination_number": 4.15, "oxygen_bond_angstrom": 1.798, "share_of_its_oxygens_on_Si": 0.5, "share_of_its_oxygens_on_Hf": 0.56}, "Ca": {"effective_coordination_number": 4.73, "oxygen_bond_angstrom": 2.348, "share_of_its_oxygens_on_Si": 0.74, "share_of_its_oxygens_on_Hf": 0.47}}, "Si_O_Si_bridges": 40, "oxygens_on_one_Si": 16, "O_O_bonds": 0}, "structure_from_the_learned_potentials": {"cell_angstrom": [10.5, 10.5, 29.0], "elements": "Si Si O O Si O O Si O Si Si Si O O O O Si Si O O O O Si O O O O O Si O Si O O O O O Si O Si O Si O O O O O O O O O Si O Si Si Si Si O Si O O O O O Si Si O O O O O O Si O O O O O O Hf O O O O O Hf O O Hf O Hf O O Hf O O O Hf Hf O Hf Hf O O Hf O O O O Hf Hf O Hf Hf Hf O O O O Hf O O O O O O O Hf O Hf Hf O O Hf O O O O Hf Hf Hf O Hf O O Ca O Ca O O Al O O O O Ca Al Al Ca O O O Al", "tags": "100111101110010111010010101001011010100111000111111010001110000100111010112212212112222221111121121222211212222121211112221111112122212121211122111111111111111111", "positions_angstrom": [[8.175, 7.994, 12.993], [10.06, 7.42, 6.512], [2.42, 7.739, 7.651], [3.462, 8.079, 9.974], [7.435, 1.391, 12.687], [0.76, 3.468, 9.776], [6.397, 3.295, 10.696], [6.4, 3.985, 7.059], [7.049, 0.749, 11.24], [2.546, 1.437, 12.061], [2.475, 2.87, 16.034], [7.18, 6.887, 6.206], [9.618, 8.591, 7.564], [2.566, 0.601, 13.414], [2.889, 2.609, 8.575], [0.429, 9.343, 9.89], [1.098, 3.974, 11.294], [7.687, 3.653, 9.748], [6.654, 5.325, 6.116], [1.507, 2.701, 12.256], [2.307, 5.9, 5.855], [6.117, 7.909, 5.475], [5.243, 3.054, 11.796], [0.992, 3.598, 7.049], [4.248, 4.456, 10.15], [8.722, 7.001, 5.646], [10.184, 6.896, 10.712], [6.251, 1.048, 8.623], [8.091, 9.01, 7.929], [4.727, 4.364, 12.646], [3.432, 8.661, 8.501], [2.033, 0.557, 10.809], [6.052, 2.308, 13.09], [0.709, 1.144, 8.496], [8.393, 2.17, 9.562], [4.889, 4.062, 7.628], [9.356, 5.717, 11.49], [2.571, 5.163, 8.329], [4.986, 8.916, 6.1], [1.42, 8.463, 12.129], [1.464, 0.014, 9.392], [8.722, 2.224, 12.957], [0.806, 8.001, 5.608], [0.138, 6.085, 7.273], [6.625, 2.439, 6.478], [7.184, 0.07, 13.617], [9.566, 5.349, 15.431], [2.109, 5.188, 11.479], [10.292, 4.536, 12.111], [8.407, 4.898, 10.483], [5.086, 8.198, 12.994], [2.778, 10.134, 8.494], [0.081, 8.414, 11.198], [1.266, 2.675, 8.384], [3.678, 4.028, 8.695], [6.469, 0.862, 6.998], [4.085, 7.036, 12.3], [8.036, 10.115, 14.967], [8.654, 6.465, 12.736], [7.447, 4.266, 8.258], [7.717, 10.283, 6.942], [4.834, 8.659, 7.707], [3.55, 8.438, 5.414], [7.471, 0.791, 9.694], [1.484, 5.181, 7.103], [7.299, 7.582, 7.692], [4.009, 2.024, 11.592], [8.038, 9.776, 9.377], [2.842, 2.745, 17.645], [5.354, 0.035, 6.073], [4.388, 9.474, 12.258], [2.321, 7.546, 6.036], [3.126, 0.783, 19.713], [1.67, 7.301, 15.882], [3.77, 4.313, 23.535], [6.215, 7.808, 23.583], [5.674, 2.155, 18.49], [6.535, 6.056, 21.771], [7.652, 0.808, 22.051], [7.936, 0.761, 19.912], [3.814, 6.053, 21.575], [9.286, 8.884, 12.142], [3.161, 9.06, 17.562], [9.068, 9.555, 21.574], [7.652, 4.307, 22.057], [9.022, 7.808, 23.532], [3.768, 0.809, 23.526], [2.403, 7.805, 22.052], [6.21, 0.803, 23.576], [3.899, 2.743, 19.348], [7.768, 4.235, 19.812], [1.549, 4.183, 15.68], [9.56, 9.575, 19.446], [5.921, 7.238, 16.705], [9.016, 0.81, 23.527], [8.151, 2.542, 17.87], [3.972, 5.954, 19.508], [10.316, 6.056, 23.16], [2.632, 7.828, 19.905], [2.403, 4.307, 22.057], [5.068, 9.554, 23.154], [6.534, 2.558, 21.768], [1.288, 9.556, 21.773], [7.698, 5.907, 15.912], [6.678, 5.588, 14.288], [6.214, 4.303, 23.586], [8.06, 6.346, 17.903], [9.062, 2.561, 21.574], [5.065, 6.054, 23.162], [2.4, 0.808, 22.055], [3.813, 2.564, 21.576], [9.419, 5.994, 19.401], [7.655, 7.805, 22.056], [3.989, 9.375, 19.417], [1.284, 6.055, 21.765], [10.5, 7.738, 19.681], [8.219, 9.457, 17.968], [7.977, 7.805, 20.007], [9.319, 2.615, 19.541], [9.02, 4.313, 23.532], [3.816, 9.553, 21.57], [1.283, 2.556, 21.765], [5.703, 9.852, 18.547], [3.169, 6.377, 17.779], [2.773, 4.321, 19.98], [10.367, 4.235, 19.535], [5.272, 4.308, 14.782], [4.007, 5.647, 15.184], [10.315, 9.555, 23.162], [6.801, 8.005, 18.387], [0.965, 7.804, 23.582], [0.959, 0.808, 23.584], [5.065, 2.556, 23.161], [5.197, 7.602, 19.561], [0.963, 4.304, 23.582], [3.915, 2.742, 15.227], [3.772, 7.807, 23.525], [3.91, 7.345, 16.137], [10.314, 2.556, 23.159], [1.44, 7.738, 18.126], [10.473, 0.957, 19.422], [7.085, 0.749, 18.006], [6.539, 9.554, 21.763], [9.062, 6.058, 21.574], [10.262, 3.032, 14.282], [4.692, 8.482, 14.547], [4.722, 0.501, 14.191], [8.186, 8.426, 14.602], [6.568, 4.31, 16.545], [3.076, 8.491, 11.579], [1.493, 1.588, 15.767], [9.503, 0.2, 15.061], [6.94, 0.144, 16.049], [0.301, 6.107, 17.768], [1.025, 9.97, 14.802], [6.708, 3.731, 18.339], [3.791, 5.434, 11.55], [1.59, 0.762, 17.925], [6.619, 8.037, 12.533], [5.19, 4.481, 19.026], [0.422, 9.406, 17.801], [0.704, 5.717, 16.089]]}, "structure_after_r2SCAN": {"cell_angstrom": [10.5, 10.5, 29.0], "elements": "Si Si O O Si O O Si O Si Si Si O O O O Si Si O O O O Si O O O O O Si O Si O O O O O Si O Si O Si O O O O O O O O O Si O Si Si Si Si O Si O O O O O Si Si O O O O O O Si O O O O O O Hf O O O O O Hf O O Hf O Hf O O Hf O O O Hf Hf O Hf Hf O O Hf O O O O Hf Hf O Hf Hf Hf O O O O Hf O O O O O O O Hf O Hf Hf O O Hf O O O O Hf Hf Hf O Hf O O Ca O Ca O O Al O O O O Ca Al Al Ca O O O Al", "tags": "100111101110010111010010101001011010100111000111111010001110000100111010112212212112222221111121121222211212222121211112221111112122212121211122111111111111111111", "positions_angstrom": [[8.389, 7.912, 12.935], [10.06, 7.42, 6.512], [2.42, 7.739, 7.651], [3.542, 8.105, 9.979], [7.528, 1.234, 12.615], [0.787, 3.476, 9.769], [6.474, 3.234, 10.665], [6.4, 3.985, 7.059], [7.015, 0.617, 11.204], [2.686, 1.404, 11.933], [3.033, 1.993, 16.202], [7.18, 6.887, 6.206], [9.618, 8.591, 7.564], [2.728, 0.573, 13.272], [2.889, 2.609, 8.575], [0.524, 9.238, 9.823], [1.205, 3.953, 11.273], [7.75, 3.607, 9.723], [6.654, 5.325, 6.116], [1.705, 2.696, 12.198], [2.307, 5.9, 5.855], [6.117, 7.909, 5.475], [5.352, 2.879, 11.749], [0.992, 3.598, 7.049], [4.293, 4.418, 10.125], [8.722, 7.001, 5.646], [10.346, 6.756, 10.673], [6.251, 1.048, 8.623], [8.091, 9.01, 7.929], [4.825, 4.118, 12.656], [3.432, 8.661, 8.501], [1.982, 0.565, 10.77], [6.137, 2.11, 13.045], [0.709, 1.144, 8.496], [8.426, 2.109, 9.523], [4.889, 4.062, 7.628], [9.475, 5.611, 11.465], [2.571, 5.163, 8.329], [4.986, 8.916, 6.1], [1.528, 8.375, 12.109], [1.462, -0.004, 9.366], [8.831, 2.076, 12.667], [0.806, 8.001, 5.608], [0.138, 6.085, 7.273], [6.625, 2.439, 6.478], [7.377, 0.02, 13.689], [10.127, 4.599, 15.472], [2.203, 5.175, 11.483], [10.387, 4.43, 12.099], [8.503, 4.831, 10.452], [5.24, 7.911, 13.114], [2.778, 10.134, 8.494], [0.211, 8.292, 11.112], [1.266, 2.675, 8.384], [3.678, 4.028, 8.695], [6.469, 0.862, 6.998], [4.262, 6.828, 12.281], [8.48, 10.054, 14.845], [8.805, 6.369, 12.715], [7.447, 4.266, 8.258], [7.717, 10.283, 6.942], [4.834, 8.659, 7.707], [3.55, 8.438, 5.414], [7.478, 0.756, 9.673], [1.484, 5.181, 7.103], [7.299, 7.582, 7.692], [4.145, 1.88, 11.374], [8.051, 9.749, 9.369], [3.419, 1.864, 17.796], [5.354, 0.035, 6.073], [4.465, 9.214, 12.488], [2.321, 7.546, 6.036], [3.833, -0.148, 19.822], [2.303, 6.323, 16.05], [4.516, 3.382, 23.628], [6.961, 6.876, 23.675], [6.329, 1.266, 18.634], [7.281, 5.124, 21.863], [8.398, -0.124, 22.143], [8.648, -0.159, 20.011], [4.56, 5.121, 21.667], [9.372, 8.787, 11.94], [3.781, 8.163, 17.715], [9.815, 8.624, 21.666], [8.398, 3.375, 22.149], [9.769, 6.876, 23.624], [4.515, -0.123, 23.618], [3.149, 6.873, 22.145], [6.956, -0.128, 23.668], [4.556, 1.83, 19.456], [8.47, 3.343, 19.916], [1.976, 3.184, 15.822], [10.218, 8.631, 19.518], [6.636, 6.447, 16.642], [9.762, -0.122, 23.62], [8.804, 1.687, 17.989], [4.662, 5.042, 19.595], [11.063, 5.124, 23.252], [3.335, 6.884, 20.005], [3.149, 3.375, 22.149], [5.814, 8.622, 23.247], [7.28, 1.626, 21.861], [2.035, 8.625, 21.865], [8.191, 5.014, 16.033], [7.369, 4.621, 14.294], [6.96, 3.371, 23.679], [8.654, 5.384, 18.008], [9.808, 1.629, 21.667], [5.812, 5.122, 23.255], [3.146, -0.124, 22.147], [4.559, 1.632, 21.668], [10.063, 5.029, 19.503], [8.401, 6.874, 22.148], [4.694, 8.438, 19.531], [2.03, 5.123, 21.858], [11.173, 6.776, 19.802], [8.864, 8.587, 18.005], [8.668, 6.939, 20.063], [10.036, 1.682, 19.624], [9.767, 3.382, 23.625], [4.562, 8.622, 21.662], [2.029, 1.624, 21.858], [6.352, 8.947, 18.576], [3.896, 5.49, 17.85], [3.473, 3.424, 20.079], [11.068, 3.307, 19.662], [5.767, 3.616, 14.763], [4.6, 5.051, 15.107], [11.062, 8.623, 23.254], [7.489, 7.114, 18.434], [1.711, 6.872, 23.675], [1.705, -0.124, 23.676], [5.811, 1.624, 23.254], [5.906, 6.685, 19.609], [1.71, 3.372, 23.675], [4.459, 2.116, 15.378], [4.518, 6.875, 23.617], [4.448, 6.61, 16.239], [11.06, 1.625, 23.252], [2.073, 6.772, 18.256], [11.165, 0.022, 19.454], [7.736, -0.12, 18.147], [7.285, 8.623, 21.855], [9.808, 5.126, 21.666], [10.376, 2.711, 14.077], [4.931, 8.007, 14.691], [4.747, 0.116, 14.328], [8.726, 8.448, 14.435], [7.088, 3.438, 16.611], [3.226, 8.277, 11.628], [2.462, 0.479, 15.884], [9.882, 0.326, 14.75], [7.595, -0.275, 16.152], [0.904, 5.152, 17.874], [1.277, 9.756, 14.396], [7.372, 2.838, 18.435], [3.903, 5.22, 11.626], [2.351, -0.305, 18.004], [6.785, 7.898, 12.666], [5.878, 3.584, 19.126], [1.05, 8.426, 17.926], [1.269, 4.809, 16.194]]}, "run_times": ["melt and quench of 2 cells with the learned potential PET-MAD, 64 runs (162 atoms): 1,917 to 4,628 s each on 4 vCPUs (AMD EPYC, Intel Xeon).", "r²SCAN relaxation, 128 runs (162 atoms): 103 to 1,247 s each on 16 vCPUs (AMD EPYC, Intel Xeon).", "HSE06 single point, 4 runs (162 atoms): 404 to 486 s each on 16 vCPUs (AMD EPYC)."]}